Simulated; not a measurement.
{"formula": "Nb2Ir2SnGe", "space_group": "Pm", "property": "electric field gradients and quadrupole couplings", "method": {"name": "r²SCAN", "program": "dft", "known_error": "These runs use's own PAW data, which differ from the ground state's."}, "notes": ["The gradients are for atoms at rest. Vzz is the tensor's principal value of largest size. A coupling is the size of eQVzz/h, for the isotope's tabulated quadrupole moment Q (Stone, IAEA, INDC(NDS)-0833, 2021). A site's number counts its element's sites in the structure's order.", "Spin–orbit coupling is left out, which can move the gradients at and beside Ir and Sn. In our tests it moved some heavy elements' by next to nothing, and Bi's in Bi₂Se₃ by over half.", "The remaining notes are on the crystal's structure and ground state.", "In an intermetallic compound, boride, carbide or silicide of a transition metal, the gap in r²SCAN can be too wide as well as too narrow."], "caution": "Some of these results are doubtful; see the notes after them.", "structure": {"cell": {"a": 10.559, "b": 4.308, "c": 10.571, "beta": 109.48}, "sites": [["Nb", "1a", 0, 0, 0], ["Nb", "1a", 0.2442, 0, 0.752], ["Nb", "1a", 0.4945, 0, 0.4897], ["Nb", "1a", 0.7496, 0, 0.2473], ["Nb", "1b", 0.1217, 0.5, 0.3664], ["Nb", "1b", 0.37, 0.5, 0.1227], ["Nb", "1b", 0.6263, 0.5, 0.8763], ["Nb", "1b", 0.8697, 0.5, 0.6218], ["Ir", "1a", 0.2433, 0, 0.9992], ["Ir", "1a", 0.4975, 0, 0.7479], ["Ir", "1a", 0.7404, 0, 0.4909], ["Ir", "1a", 0.9997, 0, 0.2433], ["Ir", "1b", 0.1199, 0.5, 0.6294], ["Ir", "1b", 0.3699, 0.5, 0.3643], ["Ir", "1b", 0.6293, 0.5, 0.1282], ["Ir", "1b", 0.878, 0.5, 0.8781], ["Sn", "1a", 0.4976, 0, 0.9995], ["Sn", "1a", 0.7478, 0, 0.7469], ["Sn", "1a", 0.9971, 0, 0.4964], ["Sn", "1b", 0.3703, 0.5, 0.6204], ["Ge", "1a", 0.247, 0, 0.2459], ["Ge", "1b", 0.1215, 0.5, 0.8748], ["Ge", "1b", 0.6215, 0.5, 0.37], ["Ge", "1b", 0.8742, 0.5, 0.1228]], "relaxed_in": "r²SCAN", "starting_structure": "a calculated one from the Open Quantum Materials Database"}, "values": {"sites": {"Nb1": {"Vzz_1e21_V_per_m2": -0.41, "asymmetry": 0.43, "isotope": "93Nb", "quadrupole_coupling_size_MHz": 3.13, "highest_NQR_line_MHz": 0.515}, "Nb2": {"Vzz_1e21_V_per_m2": -0.55, "asymmetry": 0.48, "isotope": "93Nb", "quadrupole_coupling_size_MHz": 4.27, "highest_NQR_line_MHz": 0.699}, "Nb3": {"Vzz_1e21_V_per_m2": 0.54, "asymmetry": 0.25, "isotope": "93Nb", "quadrupole_coupling_size_MHz": 4.14, "highest_NQR_line_MHz": 0.687}, "Nb4": {"Vzz_1e21_V_per_m2": -1.27, "asymmetry": 0.44, "isotope": "93Nb", "quadrupole_coupling_size_MHz": 9.82, "highest_NQR_line_MHz": 1.61}, "Nb5": {"Vzz_1e21_V_per_m2": 1.48, "asymmetry": 0.06, "isotope": "93Nb", "quadrupole_coupling_size_MHz": 11.5, "highest_NQR_line_MHz": 1.91}, "Nb6": {"Vzz_1e21_V_per_m2": 0.63, "asymmetry": 0.9, "isotope": "93Nb", "quadrupole_coupling_size_MHz": 4.86, "highest_NQR_line_MHz": 0.754}, "Nb7": {"Vzz_1e21_V_per_m2": 0.77, "asymmetry": 0.79, "isotope": "93Nb", "quadrupole_coupling_size_MHz": 5.94, "highest_NQR_line_MHz": 0.938}, "Nb8": {"Vzz_1e21_V_per_m2": 1.38, "asymmetry": 0.18, "isotope": "93Nb", "quadrupole_coupling_size_MHz": 10.7, "highest_NQR_line_MHz": 1.77}, "Ir1": {"Vzz_1e21_V_per_m2": -1.47, "asymmetry": 0.5, "Vzz_axis": "along c (along its bonds to Ge and Nb)", "isotope": "191Ir", "quadrupole_coupling_size_MHz": 29.1, "highest_NQR_line_MHz": 15.1}, "Ir2": {"Vzz_1e21_V_per_m2": 1.8, "asymmetry": 0.15, "Vzz_axis": "along its bonds to Nb and Sn", "isotope": "191Ir", "quadrupole_coupling_size_MHz": 35.5, "highest_NQR_line_MHz": 17.8}, "Ir3": {"Vzz_1e21_V_per_m2": -1.58, "asymmetry": 0.56, "Vzz_axis": "along b", "isotope": "191Ir", "quadrupole_coupling_size_MHz": 31.2, "highest_NQR_line_MHz": 16.4}, "Ir4": {"Vzz_1e21_V_per_m2": -1.06, "asymmetry": 0.24, "Vzz_axis": "at 79° to its shortest bond (to Nb)", "isotope": "191Ir", "quadrupole_coupling_size_MHz": 20.8, "highest_NQR_line_MHz": 10.5}, "Ir5": {"Vzz_1e21_V_per_m2": 0.96, "asymmetry": 0.34, "Vzz_axis": "along its bonds to Ge and Nb", "isotope": "191Ir", "quadrupole_coupling_size_MHz": 18.9, "highest_NQR_line_MHz": 9.61}, "Ir6": {"Vzz_1e21_V_per_m2": 1.32, "asymmetry": 0.62, "Vzz_axis": "at 40° to its shortest bond (to Nb)", "isotope": "191Ir", "quadrupole_coupling_size_MHz": 26.1, "highest_NQR_line_MHz": 13.8}, "Ir7": {"Vzz_1e21_V_per_m2": -2.7, "asymmetry": 0.17, "Vzz_axis": "towards a neighbouring Nb", "isotope": "191Ir", "quadrupole_coupling_size_MHz": 53.2, "highest_NQR_line_MHz": 26.7}, "Ir8": {"Vzz_1e21_V_per_m2": -2.44, "asymmetry": 0.48, "Vzz_axis": "along a (along its bonds to Ge and Nb)", "isotope": "191Ir", "quadrupole_coupling_size_MHz": 48.1, "highest_NQR_line_MHz": 25.0}, "Sn1": {"Vzz_1e21_V_per_m2": -0.82, "asymmetry": 0.02}, "Sn2": {"Vzz_1e21_V_per_m2": -1.89, "asymmetry": 0.87}, "Sn3": {"Vzz_1e21_V_per_m2": 1.82, "asymmetry": 0.01}, "Sn4": {"Vzz_1e21_V_per_m2": 2.15, "asymmetry": 0.68}, "Ge1": {"Vzz_1e21_V_per_m2": -0.57, "asymmetry": 0.92, "isotope": "73Ge", "quadrupole_coupling_size_MHz": 2.68, "highest_NQR_line_MHz": 0.415}, "Ge2": {"Vzz_1e21_V_per_m2": -1.43, "asymmetry": 0.16, "isotope": "73Ge", "quadrupole_coupling_size_MHz": 6.77, "highest_NQR_line_MHz": 1.13}, "Ge3": {"Vzz_1e21_V_per_m2": 1.34, "asymmetry": 0.69, "isotope": "73Ge", "quadrupole_coupling_size_MHz": 6.37, "highest_NQR_line_MHz": 1.02}, "Ge4": {"Vzz_1e21_V_per_m2": 0.94, "asymmetry": 0.38, "isotope": "73Ge", "quadrupole_coupling_size_MHz": 4.47, "highest_NQR_line_MHz": 0.737}}}, "ground_state": {"method": "r²SCAN", "program": "dft", "energy_above_hull_meV_per_atom": 16, "magnetic_order": "none"}, "notes_on_the_results": {"notes": ["By Löwdin's projections in the DFT code, Ir2's d orbitals hold 8.03 electrons, and dxy + dx²−y² − (dxz + dyz)/2 − dz² is 0.00, with z along the axis of Vzz; Ir7's d orbitals hold 7.98 electrons, and dxy + dx²−y² − (dxz + dyz)/2 − dz² is 0.00, with z along the axis of Vzz; Ir8's d orbitals hold 7.98 electrons, and dxy + dx²−y² − (dxz + dyz)/2 − dz² is 0.00, with z along the axis of Vzz. These counts move charge from anions to cations, so they compare only between sites with like neighbours, and to about 0.03 electron. A positive imbalance makes Vzz more positive, but uneven p orbitals, which aren't counted, often outweigh it.", "The gradient at Ir1, Ir2, Ir3, Ir4, Ir5, Ir6, Ir7 and Ir8 is less sure than the known error says.", "Where the asymmetry is near 1, Vzz's sign and axis say little."]}, "run_times": {"this_property": ["r²SCAN single point with electric field gradients (24 atoms, 84 k-points): 7.1 min on 4 vCPUs (Intel Xeon).", "r²SCAN single point (24 atoms, 84 k-points): 46 s on 16 vCPUs (AMD EPYC).", "Together these used 41 vCPU-minutes."]}}